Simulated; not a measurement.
{"formula": "ScNb2Ru3", "space_group": "P4/mmm", "property": "relaxed structure and formation energy", "method": {"name": "r²SCAN", "program": "dft", "known_error": "On alloys and other crystals with few anions or none in our tests, it missed measured formation enthalpies by 0.05 eV per atom and volumes by 1.5% on average. Its competing phases and elements may have used any of our builds. Put on one zero, their energies agreed within 0.13 meV per atom in nine of ten, but about one magnetic run in fifty ended in another state."}, "notes": ["A learned potential took the relaxation's first steps, and DFT finished it. No distortion of lower symmetry was looked for, except any that an order of spins or orbitals brings, so the crystal may be unstable against one.", "The hull is built from a list of measured and predicted phases of these elements, in the same method. Most of those were relaxed by a learned potential and then loosely by DFT, which in a few left the potential's cell as it was.", "In our tests the cohesive energies of 22 transition metals missed by 0.4 eV per atom on average, and a compound carries its elements' errors in proportion.", "The states at the Fermi level are averaged over about 0.1 eV.", "A label such as Ru1 counts that element's sites, in the structure's order.", "The formation energy is relative to hcp Sc (ferromagnetic in r²SCAN, unlike the real metal; the moments lower that metal by about 40 meV per Sc atom), bcc Nb and hcp Ru.", "Our list of phases has no other structure of this formula, so none was compared."], "caution": "Some of these results are doubtful; see the notes after them.", "structure": {"cell": {"a": 3.166, "c": 9.542}, "sites": [["Sc", "1a", 0, 0, 0], ["Nb", "2g", 0, 0, 0.3336], ["Ru", "1d", 0.5, 0.5, 0.5], ["Ru", "2h", 0.5, 0.5, 0.1752]], "relaxed_in": "r²SCAN", "before_relaxation": {"source": "a calculated one from the Alexandria database", "space_group": "P4/mmm", "cell": {"a": 3.173, "c": 9.67}, "sites": [["Sc", "1a", 0, 0, 0], ["Nb", "2g", 0, 0, 0.3325], ["Ru", "1d", 0.5, 0.5, 0.5], ["Ru", "2h", 0.5, 0.5, 0.1738]]}}, "values": {"formation_energy_eV_per_atom": -0.47, "energy_above_hull_meV_per_atom": 30, "cohesive_energy_eV_per_atom": 6.43, "band_gap_eV": 0.0, "states_at_fermi_level_per_eV_per_atom": 0.56, "unenhanced_sommerfeld_coefficient_mJ_per_K2_per_mol_of_atoms": 1.31, "density_g_per_cm3": 9.27, "volume_Å3_per_atom": 15.94, "magnetic_order": "ferromagnetic", "kind_of_order_is_decided_in_this_method": false, "net_moment_μB_per_formula_unit": 0.24, "dimensions_of_bonding": 3, "is_polar": false, "nearest_neighbours_Å": {"Nb–Ru": 2.7, "Sc–Ru": 2.79}, "neighbours": {"Sc": "8 Ru at 2.79 Å, 4 Sc at 3.17 Å and 2 Nb at 3.18 Å", "Nb": "8 Ru (4 at 2.70 and 4 at 2.74 Å), 5 Nb (4 at 3.17 and 1 at 3.18 Å) and 1 Sc at 3.18 Å", "Ru1": "8 Nb at 2.74 Å and 6 Ru (2 at 3.10 and 4 at 3.17 Å)", "Ru2": "4 Nb at 2.70 Å, 4 Sc at 2.79 Å and 5 Ru (1 at 3.10 and 4 at 3.17 Å)"}, "lowest_mixture_of_other_formulas": [{"formula": "ScNbRu2", "space_group": "Fm-3m", "share_of_atoms": 0.667, "formation_energy_eV_per_atom": -0.595, "structure_is_from": "the Materials Project"}, {"formula": "NbRu", "space_group": "Immm", "share_of_atoms": 0.333, "formation_energy_eV_per_atom": -0.309, "structure_is_by_analogy": true}], "energy_above_that_mixture_meV_per_atom": 30}, "notes_on_the_results": {"notes": ["The magnetic order is undecided, since the lowest states are too close to rank with confidence. DFT often gives a metal weak moments that the real one lacks, so this one's may not be real."]}, "run_times": {"relaxation_and_ground_state": ["The learned potential PET-MAD, first guess at the structure, which DFT may not use (6 atoms): 17 s on 4 vCPUs (Intel Xeon).", "r²SCAN single point, 11 runs: from 7 s (6 atoms, 324 k-points, light settings) to 53 s (12 atoms, 192 k-points, spin-polarised, light settings) on 4 vCPUs (AMD EPYC), summing to 4.5 min.", "r²SCAN single point (12 atoms, 484 k-points, spin-polarised): 18 s on 16 vCPUs (AMD EPYC).", "r²SCAN relaxation, 2 runs (6 atoms, 384 k-points, spin-polarised, 5 steps): 11 to 13 s each on 16 vCPUs (AMD EPYC).", "r²SCAN single point with band energies (6 atoms, 968 k-points, bands at 234 k-points, spin-polarised): 11 s on 16 vCPUs (AMD EPYC).", "Together these used 33 vCPU-minutes."]}}